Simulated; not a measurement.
{"material": "amorphous SiO₂/largely crystalline HfO₂ with an oxide layer of 50% Mg and 50% Ti", "family": "dipole layers between amorphous silica and largely crystalline hafnia", "design": {"dopant": "Mg", "codopant": "Ti", "share": 50}, "added_cations_1e14_per_cm2": {"Mg": 3.63, "Ti": 3.63}, "method": "Learned potentials made this structure. NEP89 quenched the two films, and PET-MAD relaxed them, and then, with every mass set to 25 u, melted the middle of the stack at 5000 K, held it at 3200 K for 4.5 ps, cooled it to 1400 K in 9 ps and then to 100 K, and relaxed it. r²SCAN at 500 eV (PAW, Γ point, dipole correction) then relaxed it for up to 12 steps, towards 0.12 eV/Å. Atoms tagged 0 stayed where the potentials put them, and those tagged 2 moved as one body. The undoped stacks' and crystalline oxides' values were calculated beforehand in the DFT code, with the same PAW files. A threshold shift is the vacuum step of a blank, which is the same stack with a layer of HfO₂, less this stack's.", "check_against_measurements": "This method missed its check: for six elements, differences between mean shifts were 0.32 V off, where 0.25 was allowed and predicting no change gives 0.44. That supports a large change's direction, and not its size. The other quantities are unchecked. Measured with Ti alone, in other stacks: about +0.25 V for 1 nm of its oxide (Maeng et al., Applied Physics Letters 96, 082905, 2010).", "limits": "There is no silicon channel, gate metal or fixed charge, and the layer was put at the interface by hand. The potentials have no explicit long-range electrostatics. PET-MAD's energies favour large dipoles more than r²SCAN's do, so it probably exaggerates differences between layers. The slab's free faces can set its gap. The melt's height is fixed by an assumed volume for each oxide, which the added thickness mostly repeats.", "note": "This is one small glass. Its step scatters from glass to glass by 0.6 to 1.2 V, depending on the layer, so only the mean of many is a prediction. A state's shares are as the DFT code divides it among the atoms, and another division would give other shares.", "zero_of_the_shifts": "The blank only adds HfO₂ to HfO₂, which should shift nothing, yet its vacuum step lies 0.26 ± 0.05 V from that of the stack with no layer, for an unknown cause. So the zero of these shifts is unsure by about that much, and those from the blank were mostly more negative than the measured ones. This layer's mean shift is negative from the blank and positive from the stack with no layer, so the calculation doesn't show which way it moves a threshold.", "threshold_shift_of_all_cells_V": {"mean": -0.203, "standard_error": 0.084, "cells": 128, "mean_from_the_stack_with_no_layer": 0.062}, "r2SCAN": {"vacuum_step_hafnia_less_silica_eV": -1.282, "slab_gap_eV": 2.584, "highest_filled_state_shares": {"Si": 0.08, "O": 0.92, "Hf": 0.0, "Mg": 0.0, "Ti": 0.0}, "lowest_empty_state_shares": {"Si": 0.0, "O": 0.19, "Hf": 0.03, "Mg": 0.01, "Ti": 0.77}, "threshold_shift_V": -0.859, "largest_force_left_eV_per_angstrom": 0.103, "dopants": {"Mg": {"effective_coordination_number": 4.4, "oxygen_bond_angstrom": 2.051, "share_of_its_oxygens_on_Si": 0.39, "share_of_its_oxygens_on_Hf": 0.72}, "Ti": {"effective_coordination_number": 3.7, "oxygen_bond_angstrom": 1.833, "share_of_its_oxygens_on_Si": 0.31, "share_of_its_oxygens_on_Hf": 0.62}}, "Si_O_Si_bridges": 41, "oxygens_on_one_Si": 13, "O_O_bonds": 0}, "structure_from_the_learned_potentials": {"cell_angstrom": [10.5, 10.5, 29.0], "elements": "Si Si O O O Si O Si Si O O Si O O Si O O O O O O Si O O Si Si Si Si O O O Si O O O O Si O Si O O O O O Si O O O Si O O Si O Si O O Si O O O Si O Si O O O O O Si O Si O Hf O Hf O O O O O O O O O Hf Hf Hf Hf O O O O O O O Hf Hf Hf O O O O O Hf Hf O O O O Hf O Hf O O O Hf O Hf Hf O Hf O O Hf O O O O Hf Hf Hf O Hf O O O O O Hf O Hf O O O Mg O O O O Ti O Ti O Ti Mg O O Ti O O Mg O O Mg", "tags": "11010011101110000100101101000010011000100000001101111100010111110011101111111111112121212122211211222122222122221212212212121221212111212111122211111111111111111111", "positions_angstrom": [[10.368, 7.799, 12.405], [5.697, 7.569, 9.791], [6.332, 1.3, 5.446], [2.31, 5.503, 13.172], [5.314, 8.679, 8.654], [4.929, 1.329, 6.3], [5.068, 1.494, 11.875], [8.179, 5.445, 9.906], [1.142, 10.476, 12.161], [9.841, 3.925, 7.174], [7.354, 5.339, 11.29], [6.662, 1.332, 12.173], [0.92, 3.702, 11.683], [1.359, 10.039, 5.693], [8.41, 9.022, 7.64], [3.289, 8.158, 5.873], [5.456, 6.79, 6.67], [7.843, 4.307, 13.69], [3.045, 9.826, 7.886], [9.927, 9.384, 7.212], [4.516, 6.596, 10.264], [8.284, 3.799, 7.635], [2.82, 2.214, 10.538], [6.592, 1.366, 13.829], [10.483, 0.13, 6.338], [0.761, 10.305, 15.047], [7.74, 1.018, 6.221], [6.879, 6.454, 7.364], [4.402, 2.863, 6.38], [0.426, 1.409, 7.208], [0.554, 1.068, 11.098], [3.821, 6.833, 6.652], [3.861, 0.31, 5.61], [9.317, 6.385, 9.534], [9.026, 1.869, 15.24], [8.003, 7.577, 7.036], [0.567, 2.962, 7.6], [3.082, 6.84, 8.131], [1.195, 2.506, 10.622], [7.867, 2.301, 7.207], [8.279, 9.181, 9.232], [9.19, 0.723, 5.467], [6.716, 6.516, 8.983], [3.444, 5.372, 6.026], [4.472, 10.071, 8.659], [1.948, 3.514, 7.025], [2.063, 9.366, 15.046], [4.16, 10.404, 10.174], [2.856, 9.693, 6.256], [10.396, 7.643, 14.041], [7.324, 2.721, 11.677], [3.416, 5.799, 9.341], [6.519, 8.262, 10.958], [6.271, 7.818, 14.739], [8.104, 3.951, 9.227], [0.556, 2.949, 9.218], [3.469, 4.04, 6.976], [0.959, 8.902, 11.849], [7.447, 10.14, 7.002], [8.152, 1.108, 17.61], [6.985, 4.183, 12.347], [3.052, 6.763, 15.289], [1.456, 5.247, 11.809], [0.235, 6.318, 11.862], [3.98, 4.497, 8.481], [5.157, 0.792, 7.834], [2.274, 5.445, 10.397], [7.47, 0.083, 11.513], [3.679, 1.02, 11.23], [7.414, 4.981, 6.939], [7.897, 9.126, 10.835], [8.973, 8.429, 11.815], [8.65, 4.298, 18.466], [10.294, 5.3, 18.793], [7.658, 7.587, 19.285], [3.54, 2.43, 14.273], [7.633, 8.781, 14.629], [7.502, 4.067, 16.771], [5.808, 8.211, 19.91], [0.449, 4.052, 14.556], [6.043, 2.735, 19.914], [9.518, 7.784, 19.934], [2.41, 9.636, 23.545], [2.16, 5.686, 18.999], [2.408, 2.952, 22.02], [4.16, 9.448, 19.232], [5.908, 8.201, 22.025], [1.118, 5.906, 15.182], [4.158, 6.798, 21.539], [5.1, 8.828, 15.327], [9.41, 9.632, 23.55], [7.658, 9.32, 21.732], [2.408, 1.576, 23.492], [8.862, 2.871, 19.772], [0.617, 7.341, 16.876], [4.16, 0.287, 23.117], [9.052, 3.932, 15.18], [9.081, 7.811, 15.889], [2.409, 6.826, 23.495], [0.658, 9.319, 21.729], [0.661, 6.799, 21.538], [5.032, 4.331, 15.419], [0.658, 4.069, 21.727], [5.908, 2.953, 22.02], [7.66, 0.285, 23.118], [2.406, 4.384, 23.546], [7.657, 6.8, 21.539], [5.577, 0.418, 19.024], [4.157, 1.548, 21.536], [7.659, 5.536, 23.118], [0.661, 1.548, 21.534], [9.409, 2.952, 22.019], [9.117, 0.081, 19.945], [5.91, 4.381, 23.549], [1.889, 4.598, 16.542], [4.158, 5.536, 23.12], [7.66, 1.548, 21.535], [5.843, 5.313, 16.991], [0.659, 5.535, 23.117], [9.409, 6.823, 23.492], [0.772, 7.321, 18.89], [4.159, 4.07, 21.731], [2.477, 3.164, 19.941], [9.409, 8.202, 22.024], [2.709, 7.995, 19.838], [4.162, 9.322, 21.728], [9.409, 1.572, 23.488], [0.523, 1.552, 18.499], [2.41, 8.202, 22.022], [4.001, 6.118, 19.418], [0.66, 0.287, 23.116], [9.508, 5.841, 15.738], [4.126, 2.237, 19.22], [8.254, 8.314, 17.601], [5.908, 9.63, 23.554], [3.004, 2.375, 17.518], [9.409, 4.382, 23.547], [0.801, 9.419, 18.73], [7.445, 1.255, 19.49], [3.372, 9.446, 17.42], [1.395, 3.858, 18.308], [5.91, 1.57, 23.487], [7.659, 4.07, 21.73], [5.906, 6.821, 23.494], [2.129, 0.534, 17.642], [2.936, 0.481, 19.519], [0.359, 0.272, 13.551], [9.85, 9.873, 15.793], [2.731, 0.279, 12.306], [3.438, 8.43, 15.865], [4.666, 6.944, 17.777], [5.151, 2.917, 14.233], [7.224, 5.76, 18.72], [0.356, 0.263, 19.824], [8.006, 0.229, 14.764], [5.39, 4.148, 12.795], [1.137, 1.12, 15.954], [9.744, 1.434, 16.9], [6.849, 6.77, 15.888], [10.004, 3.32, 17.142], [2.054, 2.893, 15.461], [4.684, 4.438, 18.546], [5.642, 7.012, 13.539], [4.211, 5.767, 13.758]]}, "structure_after_r2SCAN": {"cell_angstrom": [10.5, 10.5, 29.0], "elements": "Si Si O O O Si O Si Si O O Si O O Si O O O O O O Si O O Si Si Si Si O O O Si O O O O Si O Si O O O O O Si O O O Si O O Si O Si O O Si O O O Si O Si O O O O O Si O Si O Hf O Hf O O O O O O O O O Hf Hf Hf Hf O O O O O O O Hf Hf Hf O O O O O Hf Hf O O O O Hf O Hf O O O Hf O Hf Hf O Hf O O Hf O O O O Hf Hf Hf O Hf O O O O O Hf O Hf O O O Mg O O O O Ti O Ti O Ti Mg O O Ti O O Mg O O Mg", "tags": "11010011101110000100101101000010011000100000001101111100010111110011101111111111112121212122211211222122222122221212212212121221212111212111122211111111111111111111", "positions_angstrom": [[10.423, 7.81, 12.346], [5.704, 7.576, 9.794], [6.332, 1.3, 5.446], [2.385, 5.547, 13.109], [5.314, 8.679, 8.654], [4.929, 1.329, 6.3], [5.122, 1.5, 11.827], [8.197, 5.457, 9.877], [1.189, 10.473, 12.108], [9.841, 3.925, 7.174], [7.403, 5.37, 11.274], [6.709, 1.354, 12.141], [0.965, 3.694, 11.68], [1.359, 10.039, 5.693], [8.41, 9.022, 7.64], [3.289, 8.158, 5.873], [5.456, 6.79, 6.67], [7.898, 4.304, 13.652], [3.045, 9.826, 7.886], [9.927, 9.384, 7.212], [4.528, 6.594, 10.264], [8.284, 3.799, 7.635], [2.859, 2.23, 10.519], [6.672, 1.409, 13.795], [10.483, 0.13, 6.338], [0.85, 10.334, 14.978], [7.74, 1.018, 6.221], [6.879, 6.454, 7.364], [4.402, 2.863, 6.38], [0.426, 1.409, 7.208], [0.599, 1.061, 11.05], [3.821, 6.833, 6.652], [3.861, 0.31, 5.61], [9.33, 6.385, 9.475], [9.162, 1.93, 15.168], [8.003, 7.577, 7.036], [0.567, 2.962, 7.6], [3.082, 6.84, 8.131], [1.23, 2.509, 10.604], [7.867, 2.301, 7.207], [8.279, 9.181, 9.232], [9.19, 0.723, 5.467], [6.716, 6.516, 8.983], [3.444, 5.372, 6.026], [4.472, 10.071, 8.659], [1.948, 3.514, 7.025], [2.148, 9.395, 14.946], [4.156, 10.395, 10.172], [2.856, 9.693, 6.256], [10.483, 7.678, 13.981], [7.374, 2.736, 11.629], [3.427, 5.803, 9.334], [6.538, 8.267, 10.953], [6.386, 7.881, 14.627], [8.104, 3.951, 9.227], [0.556, 2.949, 9.218], [3.469, 4.04, 6.976], [1.014, 8.903, 11.773], [7.447, 10.14, 7.002], [8.269, 1.186, 17.514], [7.044, 4.194, 12.307], [3.173, 6.821, 15.213], [1.487, 5.245, 11.786], [0.261, 6.312, 11.828], [3.98, 4.497, 8.481], [5.157, 0.792, 7.834], [2.273, 5.436, 10.361], [7.512, 0.09, 11.503], [3.715, 1.036, 11.218], [7.414, 4.981, 6.939], [7.918, 9.128, 10.831], [9.017, 8.428, 11.778], [8.799, 4.384, 18.374], [10.444, 5.375, 18.716], [7.802, 7.686, 19.201], [3.662, 2.469, 14.243], [7.74, 8.851, 14.516], [7.62, 4.13, 16.696], [5.947, 8.292, 19.813], [0.55, 4.134, 14.484], [6.202, 2.823, 19.804], [9.665, 7.866, 19.831], [2.564, 9.73, 23.443], [2.317, 5.772, 18.896], [2.562, 3.045, 21.917], [4.315, 9.52, 19.106], [6.061, 8.294, 21.923], [1.226, 5.98, 15.129], [4.312, 6.891, 21.437], [5.203, 8.896, 15.181], [9.563, 9.726, 23.448], [7.811, 9.413, 21.63], [2.561, 1.669, 23.39], [9.025, 2.958, 19.676], [0.747, 7.399, 16.804], [4.314, 0.38, 23.015], [9.164, 3.994, 15.115], [9.153, 7.859, 15.802], [2.562, 6.92, 23.392], [0.812, 9.413, 21.627], [0.815, 6.892, 21.436], [5.145, 4.419, 15.362], [0.812, 4.163, 21.624], [6.062, 3.046, 21.917], [7.813, 0.379, 23.016], [2.56, 4.478, 23.444], [7.81, 6.893, 21.437], [5.726, 0.498, 18.927], [4.311, 1.642, 21.433], [7.812, 5.629, 23.016], [0.814, 1.641, 21.432], [9.562, 3.045, 21.917], [9.26, 0.151, 19.857], [6.063, 4.474, 23.446], [2.014, 4.655, 16.459], [4.312, 5.629, 23.018], [7.813, 1.641, 21.433], [5.99, 5.396, 16.916], [0.813, 5.629, 23.015], [9.562, 6.916, 23.39], [0.919, 7.391, 18.809], [4.312, 4.164, 21.629], [2.638, 3.247, 19.841], [9.562, 8.295, 21.921], [2.865, 8.079, 19.734], [4.315, 9.416, 21.626], [9.562, 1.665, 23.386], [0.672, 1.615, 18.391], [2.563, 8.296, 21.92], [4.153, 6.213, 19.33], [0.813, 0.38, 23.013], [9.606, 5.895, 15.705], [4.275, 2.305, 19.122], [8.361, 8.406, 17.512], [6.062, 9.723, 23.451], [3.156, 2.44, 17.421], [9.563, 4.476, 23.444], [0.953, 9.495, 18.647], [7.587, 1.335, 19.399], [3.519, 9.543, 17.298], [1.544, 3.954, 18.231], [6.063, 1.664, 23.384], [7.813, 4.164, 21.627], [6.059, 6.915, 23.392], [2.277, 0.611, 17.548], [3.093, 0.55, 19.415], [0.383, 0.258, 13.487], [9.954, 9.911, 15.745], [2.766, 0.307, 12.302], [3.554, 8.501, 15.759], [4.813, 7.043, 17.69], [5.265, 2.981, 14.222], [7.394, 5.861, 18.623], [0.5, 0.337, 19.731], [8.134, 0.299, 14.687], [5.449, 4.169, 12.748], [1.251, 1.161, 15.858], [9.877, 1.504, 16.835], [6.979, 6.863, 15.797], [10.14, 3.392, 17.057], [2.149, 2.955, 15.381], [4.835, 4.535, 18.457], [5.774, 7.025, 13.455], [4.301, 5.825, 13.676]]}, "run_times": ["melt and quench of 2 cells with the learned potential PET-MAD, 64 runs (164 atoms): 3,174 to 5,339 s each on 4 vCPUs (AMD EPYC, Intel Xeon).", "r²SCAN relaxation, 128 runs (164 atoms): 105 to 850 s each on 16 vCPUs (AMD EPYC, Intel Xeon).", "HSE06 single point, 4 runs (164 atoms): 424 to 1,184 s each on 16 vCPUs (AMD EPYC, Intel Xeon)."]}